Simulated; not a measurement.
{"formula": "C13H12N4O2S2", "space_group": "P-1", "property": "relaxed structure and formation energy", "method": {"name": "r²SCAN+rVV10", "program": "dft", "known_error": "On molecular and organic crystals with hydrogen in our tests, none with a Hubbard U, it put 14 formation energies 0.1 eV per atom below their measured enthalpies, and made volumes 5% too small, on average. Its competing phases and elements may have used any of our builds. Put on one zero, their energies agreed within 0.13 meV per atom in nine of ten, but about one magnetic run in fifty ended in another state."}, "notes": ["The hull is built from a list of measured and predicted phases of these elements, in the same method. Most of those were relaxed by a learned potential and then loosely by DFT, which in a few left the potential's cell as it was.", "The formation energy leaves out zero-point energy, which matters with so much hydrogen.", "The cohesive energy is relative to free atoms, and not to free molecules.", "An organic compound can lie far above the hull and still keep, since its bonds change only over high barriers.", "The groups are judged by their atoms' distances, and leave out bonds to metals.", "A label such as C1 counts that element's sites, in the structure's order.", "The formation energy is relative to graphite, H₂ molecules, O₂ molecules, N₂ molecules and orthorhombic S₈.", "Our list of phases has no other structure of this formula, so none was compared.", "In a crystal of molecules, the gap in r²SCAN+rVV10 was typically 35 to 45% narrower than by G₀W₀ in our tests."], "values": {"formation_energy_eV_per_atom": -0.039, "energy_above_hull_meV_per_atom": 303, "cohesive_energy_eV_per_atom": 4.87, "band_gap_eV": 3.07, "gap_is_direct": true, "least_direct_gap_eV": 3.07, "density_g_per_cm3": 1.63, "volume_Å3_per_atom": 9.9, "magnetic_order": "none", "covalent_groups_of_non_metals_per_formula_unit": {"C13H12N4O2S2": 1}, "dimensions_of_bonding": 0, "is_polar": false, "nearest_neighbours_Å": {"C–H": 1.08, "C–N": 1.3, "C–O": 1.34, "C–C": 1.38, "C–S": 1.73}, "neighbours": {"C1": "2 N at 1.31 and 1.38 Å and 1 C at 1.46 Å", "C2": "3 C (1 at 1.39, 1 at 1.40 and 1 at 1.46 Å)", "C3, C7, C9 and C10": "1 H at 1.08 Å and 2 C at 1.38 to 1.40 Å (C–C–C 119 to 121°)", "C4": "1 O at 1.35 Å and 2 C at 1.39 and 1.40 Å", "C5": "1 N at 1.31 Å and 2 S at 1.73 and 1.74 Å", "C6": "1 N at 1.30 Å, 1 O at 1.34 Å and 1 C at 1.48 Å", "C8": "1 N at 1.30 Å, 1 C at 1.48 Å (N–C–C 125°) and 1 S at 1.74 Å", "C11": "2 H at 1.09 Å (110° apart), 1 C at 1.48 Å and 1 S at 1.82 Å (C–C–S 113°)", "C12": "3 H at 1.09 Å and 1 C at 1.48 Å", "C13": "3 H at 1.09 Å and 1 O at 1.42 Å", "H1, H2, H3, H4, H5, H6, H7, H8, H9, H10, H11 and H12": "1 C at 1.08 to 1.09 Å", "O1": "1 C at 1.34 Å and 1 N at 1.40 Å (C–O–N 107°)", "O2": "2 C at 1.35 and 1.42 Å (117° apart)", "N1 and N4": "1 C at 1.30 to 1.31 Å and 1 N at 1.36 Å (C–N–N 113 to 114°)", "N2": "1 C at 1.31 Å and 1 O at 1.40 Å (C–N–O 103°)", "N3": "2 C at 1.30 and 1.38 Å (103° apart)", "S1 and S2": "2 C at 1.73 to 1.82 Å (87 to 101° apart)"}, "lowest_mixture_of_other_formulas": [{"formula": "C", "share_of_atoms": 0.353}, {"formula": "NH4CH2O2N", "space_group": "Ibam", "share_of_atoms": 0.333, "formation_energy_eV_per_atom": -0.731, "structure_is_from": "the Materials Project"}, {"formula": "(NH4)2S5", "space_group": "P2_1/c", "share_of_atoms": 0.151, "formation_energy_eV_per_atom": -0.3, "structure_is_from": "the Materials Project"}, {"formula": "(NH4)2S", "space_group": "Fm-3m", "share_of_atoms": 0.111, "formation_energy_eV_per_atom": -0.377, "structure_is_from": "OQMD"}, {"formula": "C3H6N6", "space_group": "P2_1/c", "share_of_atoms": 0.051, "formation_energy_eV_per_atom": -0.23}], "energy_above_that_mixture_meV_per_atom": 303}, "structure": {"cell": {"a": 5.853, "b": 9.454, "c": 12.575, "alpha": 72.33, "beta": 86.47, "gamma": 80.44}, "sites": [["C", "2i", 0.0132, 0.0983, 0.3084], ["C", "2i", 0.0462, 0.1629, 0.3969], ["C", "2i", 0.0979, 0.2777, 0.5722], ["C", "2i", 0.1175, 0.6971, 0.4776], ["C", "2i", 0.1601, 0.2813, 0.8747], ["C", "2i", 0.1475, 0.9594, 0.813], ["C", "2i", 0.1433, 0.7555, 0.565], ["C", "2i", 0.1297, 0.5142, 0.1106], ["C", "2i", 0.2638, 0.139, 0.4455], ["C", "2i", 0.2861, 0.1952, 0.5334], ["C", "2i", 0.3042, 0.984, 0.8913], ["C", "2i", 0.2814, 0.3694, 0.1181], ["C", "2i", 0.2967, 0.5647, 0.3543], ["H", "2i", 0.1215, 0.3221, 0.6398], ["H", "2i", 0.2235, 0.9697, 0.9735], ["H", "2i", 0.1859, 0.2914, 0.0976], ["H", "2i", 0.1776, 0.4825, 0.3719], ["H", "2i", 0.2422, 0.6575, 0.2797], ["H", "2i", 0.312, 0.7385, 0.6016], ["H", "2i", 0.3479, 0.3154, 0.2026], ["H", "2i", 0.4111, 0.0769, 0.4143], ["H", "2i", 0.4521, 0.1762, 0.5732], ["H", "2i", 0.4285, 0.3888, 0.0608], ["H", "2i", 0.463, 0.9037, 0.8977], ["H", "2i", 0.471, 0.51, 0.3422], ["O", "2i", 0.0752, 0.9764, 0.1892], ["O", "2i", 0.3115, 0.6188, 0.447], ["N", "2i", 0.0203, 0.7629, 0.0658], ["N", "2i", 0.182, 0.0152, 0.2708], ["N", "2i", 0.196, 0.8826, 0.7426], ["N", "2i", 0.1844, 0.6458, 0.0579], ["S", "2i", 0.1419, 0.4751, 0.8244], ["S", "2i", 0.4004, 0.1671, 0.8415]], "relaxed_in": "r²SCAN+rVV10", "before_relaxation": {"source": "a measured one from the Crystallography Open Database", "space_group": "P-1", "cell": {"a": 6.139, "b": 9.89, "c": 12.658, "alpha": 72.45, "beta": 85.91, "gamma": 77.12}, "sites": [["C", "2i", 0.0109, 0.0924, 0.2989], ["C", "2i", 0.0365, 0.155, 0.3862], ["C", "2i", 0.0764, 0.2704, 0.5573], ["C", "2i", 0.13, 0.7115, 0.4868], ["C", "2i", 0.1342, 0.2819, 0.874], ["C", "2i", 0.1416, 0.9666, 0.8184], ["C", "2i", 0.1486, 0.7702, 0.5724], ["C", "2i", 0.1523, 0.5174, 0.1127], ["C", "2i", 0.2466, 0.1385, 0.4313], ["C", "2i", 0.2626, 0.1953, 0.5163], ["C", "2i", 0.2916, 0.9923, 0.8934], ["C", "2i", 0.3048, 0.3759, 0.1211], ["C", "2i", 0.3205, 0.5859, 0.3617], ["H", "2i", 0.0903, 0.3086, 0.6146], ["H", "2i", 0.2177, 0.9863, 0.9646], ["H", "2i", 0.2248, 0.3122, 0.104], ["H", "2i", 0.2266, 0.5163, 0.3798], ["H", "2i", 0.2624, 0.664, 0.2977], ["H", "2i", 0.2884, 0.7584, 0.6019], ["H", "2i", 0.3623, 0.3338, 0.1951], ["H", "2i", 0.3742, 0.0893, 0.4037], ["H", "2i", 0.4018, 0.1828, 0.5467], ["H", "2i", 0.4264, 0.3899, 0.0698], ["H", "2i", 0.4258, 0.9161, 0.9054], ["H", "2i", 0.4692, 0.5399, 0.3462], ["O", "2i", 0.0772, 0.9761, 0.178], ["O", "2i", 0.3255, 0.641, 0.4522], ["N", "2i", 0.0301, 0.7578, 0.0624], ["N", "2i", 0.1791, 0.0174, 0.2573], ["N", "2i", 0.1928, 0.8948, 0.747], ["N", "2i", 0.1954, 0.6404, 0.0554], ["S", "2i", 0.1012, 0.4665, 0.8171], ["S", "2i", 0.3703, 0.1665, 0.8408]]}}, "measured": ["Measured at an unlisted temperature: a = 6.139 Å, b = 9.890 Å, c = 12.658 Å, α = 72.45°, β = 85.91° and γ = 77.12° (Wang et al., Acta Crystallographica E, 2007; COD 2216585). The relaxed volume is 8.5% smaller. In the measured cell, the relaxed fractional coordinates put the farthest atom 0.53 Å from its measured place."], "notes_on_the_results": {"notes": ["DFT reaches this structure both by itself and after a learned potential has taken the relaxation's first steps. No distortion of lower symmetry was looked for, except any that an order of spins or orbitals brings, so the crystal may be unstable against one.", "Its volume ends 8% smaller than in the measured structure from which it began. The calculation leaves out thermal and zero-point expansion.", "The strongest bonds, judged by their lengths, form separate C₁₃H₁₂O₂N₄S₂ groups, and the shortest contact between those is H–H at 2.35 Å. Between atoms other than H it is O–O at 2.93 Å.", "No moments survive from a start with parallel spins.", "The band gap is direct, at the zone-boundary point k = (0.5, 0.5, 0.5). Here k is in the reciprocal axes of the conventional cell."]}, "run_times": {"relaxation_and_ground_state": ["The learned potential PET-MAD, first guess at the structure, which DFT may not use (66 atoms): 57 s on 4 vCPUs (AMD EPYC).", "r²SCAN+rVV10 single point, 2 runs (66 atoms, spin-polarised): 36 s (24 k-points) and 37 s (16 k-points) on 16 vCPUs (Intel Xeon).", "r²SCAN+rVV10 relaxation, 5 runs (66 atoms): from 15 s (24 k-points, 2 steps) to 93 s (16 k-points, 16 steps) on 16 vCPUs, summing to 3.0 min.", "r²SCAN+rVV10 single point with band energies, 2 runs (66 atoms, 24 k-points): 29 s (bands at 38 k-points) and 47 s (bands at 89 k-points) on 16 vCPUs (Intel Xeon).", "Together these used 91 vCPU-minutes."]}}